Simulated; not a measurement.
{"formula": "BaSr4Ca", "space_group": "C2/m", "property": "relaxed structure and formation energy", "method": {"name": "r²SCAN", "program": "dft", "known_error": "On alloys and other crystals with few anions or none in our tests, it missed measured formation enthalpies by 0.05 eV per atom and volumes by 1.5% on average. Its competing phases and elements may have used any of our builds. Put on one zero, their energies agreed within 0.13 meV per atom in nine of ten, but about one magnetic run in fifty ended in another state."}, "notes": ["A learned potential took the relaxation's first steps, and DFT finished it. No distortion of lower symmetry was looked for, except any that an order of spins or orbitals brings, so the crystal may be unstable against one.", "The hull is built from a list of measured and predicted phases of these elements, in the same method. Most of those were relaxed by a learned potential and then loosely by DFT, which in a few left the potential's cell as it was.", "The states at the Fermi level are averaged over about 0.1 eV.", "A label such as Sr1 counts that element's sites, in the structure's order.", "The formation energy is relative to bcc Ba, fcc Sr (ferromagnetic in r²SCAN, unlike the real metal; the moments lower that metal by about 8 meV per Sr atom) and fcc Ca."], "caution": "Some of these results are doubtful; see the notes after them.", "structure": {"cell": {"a": 14.218, "b": 4.29, "c": 12.261, "beta": 115.32}, "sites": [["Ba", "2a", 0, 0, 0], ["Sr", "4i", 0.3302, 0, 0.1772], ["Sr", "4i", 0.3375, 0, 0.6563], ["Ca", "2c", 0, 0, 0.5]], "relaxed_in": "r²SCAN", "before_relaxation": {"source": "a calculated one from the Alexandria database", "space_group": "C2/m", "cell": {"a": 14.075, "b": 4.238, "c": 11.998, "beta": 115.24}, "sites": [["Ba", "2a", 0, 0, 0], ["Sr", "4i", 0.3338, 0, 0.1781], ["Sr", "4i", 0.3364, 0, 0.6578], ["Ca", "2c", 0, 0, 0.5]]}}, "values": {"formation_energy_eV_per_atom": -0.001, "energy_above_hull_meV_per_atom": 10, "cohesive_energy_eV_per_atom": 1.88, "band_gap_eV": 0.0, "states_at_fermi_level_per_eV_per_atom": 0.85, "unenhanced_sommerfeld_coefficient_mJ_per_K2_per_mol_of_atoms": 2.01, "density_g_per_cm3": 2.59, "volume_Å3_per_atom": 56.34, "magnetic_order": "antiferromagnetic", "kind_of_order_is_decided_in_this_method": true, "net_moment_μB_per_formula_unit": 0.0, "dimensions_of_bonding": 3, "is_polar": false, "nearest_neighbours_Å": {"Sr–Sr": 4.16, "Sr–Ca": 4.17, "Ba–Sr": 4.25}, "neighbours": {"Ba": "10 Sr (2 at 4.25, 4 at 4.40 and 4 at 4.43 Å) and 2 Ba at 4.29 Å [cuboctahedron]", "Sr1": "2 Ca at 4.23 Å, 3 Ba (1 at 4.25 and 2 at 4.43 Å) and 7 Sr at 4.27 to 4.50 Å [cuboctahedron]", "Sr2": "7 Sr at 4.16 to 4.31 Å, 3 Ca (2 at 4.17 and 1 at 4.34 Å) and 2 Ba at 4.40 Å [cuboctahedron]", "Ca": "10 Sr (4 at 4.17, 4 at 4.23 and 2 at 4.34 Å) and 2 Ca at 4.29 Å [cuboctahedron]"}, "lowest_mixture_of_other_formulas": [{"formula": "Sr2Ca", "space_group": "P-3m1", "share_of_atoms": 0.5, "formation_energy_eV_per_atom": -0.01, "structure_is_from": "our own calculations"}, {"formula": "BaSr", "space_group": "C2/m", "share_of_atoms": 0.312, "formation_energy_eV_per_atom": -0.016, "structure_is_by_analogy": true}, {"formula": "BaSr17", "space_group": "C2/m", "share_of_atoms": 0.188, "formation_energy_eV_per_atom": -0.006, "structure_is_by_analogy": true}], "energy_above_that_mixture_meV_per_atom": 10}, "notes_on_the_results": {"notes": ["Another structure of this formula, one from Alexandria in space group P4/mmm, lies 21 meV per atom above the crystal.", "DFT often gives a metal weak moments that the real one lacks, so this one's may not be real."]}, "run_times": {"relaxation_and_ground_state": ["The learned potential PET-MAD, first guess at the structure, which DFT may not use (6 atoms): 18 s on 4 vCPUs (AMD EPYC).", "r²SCAN single point, 5 runs (6 atoms): from 7 s (108 k-points, light settings) to 33 s (36 k-points, spin-polarised) on 4 vCPUs, summing to 2.2 min.", "r²SCAN single point, 5 runs (spin-polarised, light settings): from 16 s (6 atoms, 144 k-points) to 71 s (12 atoms, 72 k-points) on 16 vCPUs (Intel Xeon), summing to 2.6 min.", "r²SCAN relaxation, 4 runs (spin-polarised): from 51 s (12 atoms, 144 k-points, 2 steps) to 2.3 min (6 atoms, 288 k-points, 5 steps) on 16 vCPUs (Intel Xeon), summing to 5.6 min.", "r²SCAN single point with band energies (12 atoms, 144 k-points, bands at 140 k-points, spin-polarised): 1.9 min on 16 vCPUs (Intel Xeon).", "Together these used 2.9 vCPU-hours."]}}